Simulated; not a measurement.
{"title": "Dissociative adsorption, on bare MgO(100): ZnEt₂ dissociates at its bond to Et", "sort": "dissociative adsorption", "process": "Steps of this sort occur in chemical vapour and atomic layer deposition. These molecules and this surface are one of many combinations that were calculated for comparison, and need not be a working process.", "equation": "ZnEt₂ → ZnEt* + Et*", "notation": "A star marks what is bound to the surface. Et is ethyl.", "surface": "bare MgO(100)", "molecules": ["ZnEt₂, diethylzinc (DEZ)"], "series": [{"series": "on several surfaces: ZnEt₂ dissociates at its bond to Et", "what_changes": "the surface", "here": "bare MgO(100)"}], "method": {"slab": "The slab was cut from the bulk crystal, with 3 planes, of which the lowest is held. Its back is bare and relaxed. The cell has r²SCAN+rVV10's own lattice constants. For this record DFT relaxed all but the 32 held atoms of the slab's 96 (Mg₄₈O₄₈), in a periodic cell of 11.87 by 11.87 Å at 90° (1.41 nm²) that is 22.5 Å high.", "dft": "Plane-wave PAW DFT in our DFT code, with a cutoff of 540 eV (around which the plane waves fade out), the Γ point alone, Gaussian smearing of 0.01 eV and a dipole correction. Each gas is one molecule in a box, at the same cutoff. Structures were converged on r²SCAN+rVV10's own forces, to 0.03 eV/Å unless a doubt says otherwise, by our optimiser, in which a learned potential only chooses the next point. Each energy is then a single point with a search for lower electronic states, magnetic ones included. The values in HSE06-D3(BJ), rev-vdW-DF2, RPBE and ωB97M-V are such single points on r²SCAN+rVV10's structures, and not those methods' own minima or saddles. RPBE has no dispersion term, so can put a state that dispersion binds, as it does a large adsorbed molecule, far too high.", "search": "Paths were searched with the potential PET-MAD (PET-MAD-S 1.6, learned from r²SCAN without spin), with D3(BJ) added. From 2 choices of reacting atoms it relaxed 203 poses with the bonds half made, tried to climb from 20 of them to saddles, and drove the bonds from 52 other starts, and found 50 paths, repeats included. A second learned potential made 71 further searches for saddles and relaxed 200 poses of the adsorbed gas. 2 of the lowest paths were then tried in DFT. The record gives one that runs downhill from the gas if there is one, and otherwise the lowest, preferring those without side reactions. A lower path, or another reaction altogether, may exist. Any barrier between the gas and the path's start wasn't searched for in DFT.", "warnings": "The optimiser's points go through the program's interface for dynamics, which can warn of a trajectory's energy whenever the search jumps to an unrelated structure. A real change of electronic state at a given structure shows against its single point, and is then listed as a doubt."}, "known_errors": ["This sort of step missed our check against measurements. Against 2 measured activation energies of water's and methanol's sticking on Si(001), with zero-point terms added, r²SCAN+rVV10 was off by 0.45 eV on average (123% of their mean size), and too low in each. On the same structures the error was 0.27 eV (74%) in HSE06-D3(BJ), 0.33 eV (92%) in rev-vdW-DF2, 0.15 eV (40%) in RPBE. An apparent activation energy of sticking is only a rough measure of the saddle's energy from the gas. No precursor was checked.", "In 97 random steps of this kind, searched with one potential, a second search with twice the tries found a path more than 0.1 eV lower, or one with no barrier, in 16, where barriers averaged 0.9 eV. Three slower ones hadn't ended, and neither search can find a mechanism that wasn't among its routes.", "On our structures, mostly of non-metals, VASP's single points repeated 133 of r²SCAN+rVV10's barriers to 0.008 eV on average (1% of their mean size), and 159 reaction energies to 0.012 eV (1%). A finer k-mesh moved such values by under 0.01 eV on average (under 1%), and by 0.17 eV at most.", "Energies are electronic ones, extrapolated to no smearing, with no zero-point, thermal or entropy terms and no spin–orbit coupling. They hold for this slab and coverage, and the slab's size wasn't varied for this case."], "reacting_bonds": {"site_and_mechanism": "with the molecule's Zn brought to an O atom bonded to five Mg, and its C to a Mg atom bonded to five O, across the bond between those", "bonds_to_form": ["Zn97–O90", "C99–Mg74"], "bonds_to_break": ["Zn97–C99"], "bonds_free_to_break_or_stay": ["O90–Mg74"]}, "outcome": "No stable product was found. The atoms were dragged into the product's bonding, and fell out of it when they were let go.", "values": [{"quantity": "barrier", "definition": "No saddle was found, in r²SCAN+rVV10. The other methods didn't test that.", "eV": null}, {"quantity": "adsorption energy", "definition": "The energy of the adsorbed complex less that of the reactants apart. It's negative where the gas binds, before it reacts. Only places near the reacting sites were searched.", "eV": {"r²SCAN+rVV10": -0.94, "HSE06-D3(BJ)": -1.18, "rev-vdW-DF2": -0.62, "RPBE": 0.32, "ωB97M-V": -0.9}, "agreement": "The slab's 4 methods with dispersion agree on the sign, and span 0.56 eV, or 60% of r²SCAN+rVV10's value. RPBE, without dispersion, has the opposite sign to r²SCAN+rVV10."}], "states": {"about": "All of these are r²SCAN+rVV10's, unless a key names another method. An atom's number is its place in the cell, and a bonded neighbour is any atom within about 1.3 times the sum of the covalent radii, which at a saddle can be a mere contact. Energies count from the surface before the step, with any arriving gas far away. Stiff vibrations are the harmonic ones above 1300 cm⁻¹, of the atoms around the reacting bonds alone. A slab's gap and edges are those of the whole thin slab at its k-points, surface states and underside included, so they aren't the material's own. Where a molecule has no bound empty level, its LUMO is a state of its box. The dipole is the whole cell's, and is positive where its positive end is on top.", "in_order": [{"state": "the surface before the step", "is": "a minimum", "lengths_Å": {"O90–Mg74": 2.1}, "bonded_neighbours_Å": {"Mg74": "O58 2.08, O90 2.10, O89 2.10, O85 2.10, O86 2.10", "O90": "Mg74 2.10, Mg79 2.10, Mg78 2.10, Mg75 2.10, Mg42 2.12"}, "bader_charges_e": {"Mg74": 1.74, "O90": -1.74}, "gap_eV": {"r²SCAN+rVV10": 4.09, "HSE06-D3(BJ)": 4.89}, "band_edges_from_the_vacuum_eV": {"r²SCAN+rVV10": {"highest_filled": -5.45, "lowest_empty": -1.36}, "HSE06-D3(BJ)": {"highest_filled": -6.1, "lowest_empty": -1.22}}, "dipole_e_Å": 0.0}, {"state": "the arriving gas", "is": "a molecule of ZnC₄H₁₀", "lengths_Å": {"Zn97–C99": 1.93}, "stiff_vibrations_per_cm": [1447, 3006, 3036], "bonded_neighbours_Å": {"Zn97": "C106 1.93, C99 1.93", "C99": "H104 1.10, H103 1.10, C98 1.53, Zn97 1.93"}, "bader_charges_e": {"Zn97": 0.78, "C99": -0.31}, "homo_lumo_gap_eV": {"r²SCAN+rVV10": 5.15, "HSE06-D3(BJ)": 5.59}}, {"state": "the adsorbed complex", "is": "a minimum off the path, the lowest that was found with the gas whole, which may lie at another site", "energy_eV": -0.94, "lengths_Å": {"Zn97–C99": 1.98, "Zn97–O90": 2.12, "Zn97–Mg74": 3.03}, "stiff_vibrations_per_cm": [1464, 2963, 3001], "bonded_neighbours_Å": {"Mg74": "O85 2.08, O89 2.11, O86 2.11, O90 2.13, O58 2.13", "O90": "Zn97 2.12, Mg79 2.13, Mg74 2.13, Mg78 2.16, Mg75 2.16, Mg42 2.20", "Zn97": "C99 1.98, C106 1.98, O90 2.12", "C99": "H103 1.10, H104 1.10, C98 1.54, Zn97 1.98"}, "bader_charges_e": {"Mg74": 1.75, "O90": -1.67, "Zn97": 0.82, "C99": -0.34, "sum over the atoms from the gas": -0.16}, "gap_eV": {"r²SCAN+rVV10": 3.78, "HSE06-D3(BJ)": 4.43}, "dipole_e_Å": -0.27}, {"state": "the path's start", "is": "a minimum", "energy_eV": -0.85, "lengths_Å": {"Zn97–O90": 2.23, "C99–Mg74": 2.77, "Zn97–C99": 1.97, "O90–Mg74": 2.16}}, {"state": "the path's end", "is": "no minimum, but the point to which the atoms were dragged", "energy_eV": 0.01, "lengths_Å": {"Zn97–O90": 1.93, "C99–Mg74": 2.35, "Zn97–C99": 2.55, "O90–Mg74": 2.27}, "other_bonds_since_the_reactants": "Mg74–H104 formed"}]}, "structures": {"about": "Positions in Å of the reacting groups and the atoms that hold them, with the vacuum along +z. The slab is periodic in its plane, so two bonded atoms may be printed a cell apart. The minima and saddles are r²SCAN+rVV10's.", "the path's start": "Mg42 7.40 4.43 8.12; O58 5.92 2.97 8.14; Mg74 5.85 2.94 10.24; Mg75 5.89 5.94 10.21; Mg78 8.95 2.94 10.22; Mg79 8.90 5.94 10.21; O85 4.41 1.46 10.21; O86 4.41 4.46 10.20; O89 7.40 1.49 10.27; O90 7.40 4.44 10.37; Zn97 7.41 3.57 12.42; C98 5.59 1.68 13.64; C99 5.58 3.08 13.00; H100 4.63 1.43 14.11; H101 5.80 0.90 12.90; H102 6.35 1.59 14.41; H103 5.35 3.83 13.77; H104 4.75 3.17 12.30; C105 9.74 4.98 13.48; C106 9.26 3.57 13.08; H107 9.05 5.47 14.17; H108 10.72 4.97 13.96; H109 9.84 5.64 12.61; H110 10.02 3.10 12.45; H111 9.23 2.94 13.98"}, "run_times": ["search for the step's paths with the learned potential PET-MAD and D3(BJ) (111 atoms): 4,264 s on 16 vCPUs (Intel Xeon).", "first guesses at the step's saddles with the learned potential PET-MAD and D3(BJ) (111 atoms): 296 s on 16 vCPUs (AMD EPYC).", "searches for saddles and their ends with a learned potential, and not DFT, 2 runs (111 atoms): 9 to 44 s each on one shared H100.", "relaxations with a learned potential, and not DFT, 2 runs (111 atoms): 26 s each on one shared H100.", "checks of the proposed structures with the learned potential PET-MAD and D3(BJ) (111 atoms): 35 s on 8 vCPUs (AMD EPYC).", "r²SCAN+rVV10 relaxation in our DFT code, with the learned potential PET-MAD choosing the steps, 5 runs (96 to 111 atoms): 35 to 149 s each on 16 vCPUs (AMD EPYC, Intel Xeon).", "r²SCAN+rVV10 single point in our DFT code, with a search for lower electronic states, 7 runs (96 to 111 atoms): 48 to 142 s each on 16 vCPUs (AMD EPYC, AMD EPYC 9755, Intel Xeon).", "r²SCAN+rVV10 relaxation of a molecule in our DFT code, with the learned potential PET-MAD choosing the steps (15 atoms): 30 s on 8 vCPUs (AMD EPYC).", "r²SCAN+rVV10 single point of a molecule in our DFT code, with a search for lower electronic states (15 atoms): 37 s on 8 vCPUs (AMD EPYC).", "r²SCAN+rVV10 search for saddles and their ends in our DFT code, with the learned potential PET-MAD choosing the steps (111 atoms): 888 s on 16 vCPUs (AMD EPYC).", "search for the lowest product with the learned potential PET-MAD and D3(BJ) (111 atoms): 267 s on 16 vCPUs (AMD EPYC).", "rev-vdW-DF2 single point of a molecule in our DFT code, with a search for lower electronic states (15 atoms): 21 s on 8 vCPUs (AMD EPYC).", "RPBE single point of a molecule in our DFT code, with a search for lower electronic states (15 atoms): 12 s on 8 vCPUs (AMD EPYC).", "HSE06-D3(BJ) single point of a molecule in our DFT code, with a search for lower electronic states (15 atoms): 31 s on 8 vCPUs (AMD EPYC).", "ωB97M-V single point of a molecule in our DFT code, with a search for lower electronic states (15 atoms): 85 s on 8 vCPUs (AMD EPYC).", "rev-vdW-DF2 single point in our DFT code, with a search for lower electronic states, 2 runs (96 to 111 atoms): 43 to 66 s each on 16 vCPUs (AMD EPYC 9755, Intel Xeon).", "RPBE single point in our DFT code, with a search for lower electronic states, 2 runs (96 to 111 atoms): 31 to 39 s each on 16 vCPUs (AMD EPYC, AMD EPYC 9755).", "HSE06-D3(BJ) single point in our DFT code, with a search for lower electronic states (96 atoms): 11 s on one H200.", "ωB97M-V single point in our DFT code, with a search for lower electronic states (96 atoms): 16 s on one H200.", "HSE06-D3(BJ) single point in our DFT code, with a search for lower electronic states (111 atoms): 20 s on one H100.", "ωB97M-V single point in our DFT code, with a search for lower electronic states (111 atoms): 25 s on one H100.", "r²SCAN+rVV10 force constants by finite differences in our DFT code, 2 runs (96 to 111 atoms): 374 to 1,197 s each on 16 vCPUs (AMD EPYC, AMD EPYC 9755).", "r²SCAN+rVV10 force constants by finite differences in our DFT code (15 atoms): 239 s on 8 vCPUs (AMD EPYC 9755)."]}